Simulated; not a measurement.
{"molecule": "MoCpBr", "what": "How bromo(cyclopentadienyl)molybdenum ionises, takes up an electron and breaks into ions, in the gas", "formula": "C5H5BrMo", "ligands": {"Cp": "cyclopentadienyl"}, "about": "Each species is calculated as one molecule in vacuum, in its lowest form found. Molecules are chosen to fill series, and some have never been made.", "series": ["The ions of MCpBr, in the gas", "The ions of MoBrX, in the gas", "The ions of MoCpX, in the gas", "The ions of MoCpₙBr, in the gas", "The ions of MoCp₂₋ₙBrₙ, in the gas", "The ions of MoCpBrₙ, in the gas", "Ions by the loss of Cp from MCpBr, in the gas", "Ions by the loss of X from MoBrX, in the gas", "Ions by the loss of Cp from MoCpX, in the gas", "Ions by the loss of Cp from MoCpBrₙ, in the gas", "Ions by the loss of Br from MCpBr, in the gas", "Ions by the loss of Br from MoBrX, in the gas", "Ions by the loss of X from MoCpX, in the gas", "Ions by the loss of Br from MoCpₙBr, in the gas"], "method": {"program": "PySCF 2.15.1, with density fitting. Our own code converges most of its orbitals, by direct minimisation, moves the atoms, and does some of its sums in a faster order.", "structures": "Relaxed in ωB97X-D3(BJ) and def2-TZVP (def2-SVP on C and H past 12 atoms), with core potentials beyond Kr, and with diffuse s and p functions for an anion. Differences of its forces gave the harmonic vibrations. Hirshfeld's charges and spins rest on spherical, spin-restricted Hartree–Fock atoms in their ground configurations, with fractional fillings.", "search": "A neutral's shapes, conformers and spins were searched with the learned potential OrbMol-v2, and then with DFT. Each ion was relaxed in its likely spins, first in def2-SVP, from the neutral's structure, from forms that the potential proposed and, with up to 8 atoms, from stretched and bent ones. It's the lowest form that any start reached, even if its bonds changed. Other isomers weren't searched for, and may lie lower.", "energies": "Differences of single points on those structures, with all electrons and scalar relativity (X2C), in x2c-TZVPPall with diffuse s, p and d functions (on H, x2c-TZVPall with a diffuse s). Each electronic state is the lowest found in ωB97X-D3(BJ), and the other methods start from it. Open shells are unrestricted, and so is a singlet where that was found to lower it. The main method is ωB97M-V, whose VV10 term is added after convergence, and B2GP-PLYP is a double hybrid. Each species has the spin that is lowest in ωB97M-V, unless all three other functionals put another lower. PBE0, and r²SCAN more so, tend to spread a hole or an extra electron too widely, which makes such ions too stable. An anion counts only if it holds its electron, in ωB97M-V and at its own structure, since the energy of one that doesn't depends on the basis.", "CCSD(T)": "On BHandHLYP's determinant of the same state, in x2c-QZVPPall with diffuse s to f functions (on H, x2c-TZVPPall with diffuse s and p). The empty orbitals are cut to the natural ones with fillings over about 10⁻⁴, and MP2 adds the rest. The valence is correlated, with the outer core of groups 1 to 12 and the filled d shell of groups 13 and 14. It isn't extrapolated to a complete basis.", "shared_terms": "Every method's value includes the same spin–orbit shift, from two-component X2C with Boettger's screening, in a split-valence basis, with 30% exact and 70% non-collinear Slater exchange, whose spin part is scaled where a transition metal's spin would otherwise change. In tests that scaling itself lowered a state by up to 0.14 eV (2% of an ionisation energy), and which states had it isn't recorded. The shift can also miss much of a degenerate level's lowering, which matters most in small radicals of heavy metals. Adiabatic values and thresholds are for 0 K, with the same unscaled zero-point energies. Vertical ones have none. An affinity is positive where the anion lies below the neutral.", "neutrals_whose_search_was_refined_in_PBE0-D3(BJ)_in_dft": ["MoBr", "Cp"]}, "checks_against_measurements": ["On 24 measured vertical ionisation energies of transition metals' compounds (d⁰ and d¹⁰ halides and oxides, metallocenes and two carbonyls), ωB97M-V is off by a mean of 0.22 eV (2.3%), which passes the limit of 5% that was set beforehand, as do its trends. It had no case like this one, so this counts as unchecked.", "On 23 measured adiabatic ionisation energies of transition metals' compounds (small oxides, carbonyls, Cp compounds and three monofluorides), ωB97M-V is off by a mean of 0.22 eV (2.9%), which passes the limit of 5% that was set beforehand, as do its trends. It had no case like this one, so this counts as unchecked.", "On 36 measured adiabatic electron affinities of transition metals' compounds (mostly oxides and carbonyls, with only two halides), ωB97M-V is off by a mean of 0.20 eV (9.8%), which passes the limit of 12% that was set beforehand, as do its trends. It had no case like this one, so this counts as unchecked.", "On 14 measured vertical detachment energies (two thirds of them of metal halides' closed-shell anions), ωB97M-V is off by a mean of 0.13 eV (2.7%), but that is too few to judge. It gave no value for 1 more. Its mean signed error is -2.0%, and its largest is 0.22 eV. Its differences between related molecules are 17% off, and 5 of the 5 that are clearly not zero have the right sign. The other methods' mean errors are PBE0-D3(BJ) 11.1% on 14, r²SCAN-D4 15.0% on 14, B2GP-PLYP-D3(BJ) 5.4% on 14, CCSD(T) 1.2% on 14.", "On 16 measured thresholds of dissociative ionisation (of halomethanes, three hydrides and three carbonyls), ωB97M-V is off by a mean of 0.25 eV (2.1%), which passes the limit of 3% that was set beforehand, as do its trends. It had no case like this one, so this counts as unchecked.", "Vertical affinities and the other thresholds have no check of their own."], "check_of_the_search": "120 of these molecules, of up to 25 atoms, were drawn at random and calculated again from other starts, with twice the search. Of 63 main-group ones, 59 kept their ionisation energies and adiabatic affinity within 0.05 eV (about 0.5% of an ionisation energy), and in 1 a value changed by over 0.2 eV or only one search found the ion. Of 57 with a transition metal, 54 kept their ionisation energies and adiabatic affinity within 0.05 eV (about 0.5% of an ionisation energy), and in none a value changed by over 0.2 eV or only one search found the ion.", "check_in_a_second_code": "Psi4 1.11 repeated ωB97M-V's single points for 56 small molecules drawn at random, from its own first guess and with no search for the electronic state. Of 99 adiabatic ionisation energies and affinities, 88 agree within 0.02 eV (about 0.2% of an ionisation energy, or 1% of an affinity), and 9 differ by over 0.1 eV. In 8 of those Psi4's total energies are the higher, as they would be if it stopped in a higher state. The median difference is 0.3 meV. ", "doubts": ["Some of these results are doubtful; see the notes after them."], "ionisation": {"vertical_ionisation_energy": {"eV": {"ωB97M-V": 6.78, "PBE0-D3(BJ)": 6.63, "r²SCAN-D4": 6.61, "B2GP-PLYP-D3(BJ)": 6.74, "CCSD(T)": 6.77}, "agreement": "They agree on its sign, and span 0.17 eV (3% of ωB97M-V's).", "of_which_eV": {"spin–orbit": 0.0}}, "adiabatic_ionisation_energy": {"eV": {"ωB97M-V": 6.6, "PBE0-D3(BJ)": 6.46, "r²SCAN-D4": 6.42, "B2GP-PLYP-D3(BJ)": 6.54, "CCSD(T)": 6.58}, "agreement": "They agree on its sign, and span 0.18 eV (3% of ωB97M-V's).", "of_which_eV": {"zero-point": 0.05, "spin–orbit": 0.0}}, "the_ion's_relaxation_from_the_neutral's_structure_in_ωB97M-V_eV": -0.23, "the_orbital_that_is_emptied_in_ωB97M-V": {"percent_on": {"Mo 4d": 84, "C 2p": 15}, "rms_radius_Å": 1.4, "without_that_electron_it_is_a": "quartet"}}, "attachment": {"vertical_electron_affinity": {"eV": {"ωB97M-V": 0.93, "PBE0-D3(BJ)": 0.76, "r²SCAN-D4": 0.75, "B2GP-PLYP-D3(BJ)": 1.01, "CCSD(T)": 1.03}, "agreement": "They agree on its sign, and span 0.28 eV (30% of ωB97M-V's).", "of_which_eV": {"spin–orbit": 0.0}}, "adiabatic_electron_affinity": {"eV": {"ωB97M-V": 1.0, "PBE0-D3(BJ)": 0.81, "r²SCAN-D4": 0.81, "B2GP-PLYP-D3(BJ)": 1.06, "CCSD(T)": 1.09}, "agreement": "They agree on its sign, and span 0.28 eV (28% of ωB97M-V's).", "of_which_eV": {"zero-point": 0.04, "spin–orbit": 0.0}}, "anion's_vertical_detachment_energy": {"eV": {"ωB97M-V": 0.98, "PBE0-D3(BJ)": 0.8, "r²SCAN-D4": 0.79, "B2GP-PLYP-D3(BJ)": 1.04, "CCSD(T)": 1.07}, "agreement": "They agree on its sign, and span 0.28 eV (29% of ωB97M-V's).", "of_which_eV": {"spin–orbit": 0.0}}, "the_ion's_relaxation_from_the_neutral's_structure_in_ωB97M-V_eV": -0.03, "the_extra_electron's_orbital_in_the_relaxed_anion_in_ωB97M-V": {"percent_on": {"Mo 4d": 66, "Mo 5s": 26}, "rms_radius_Å": 1.7, "without_that_electron_it_is_a": "triplet"}}, "breaking": {"a_threshold_is": "The least energy that an electron has to bring, for two parts at rest in their lowest forms. An ion can appear later than that, since no barrier or rate of breaking is calculated, and attachment happens only at the molecule's resonances, which aren't calculated either. A negative threshold means that the step gives out energy. To break a bond into neutrals or an ion pair, an electron usually has to excite the molecule first, which can take several eV more than the energy given. Only the breaks that are listed were calculated, and another, such as one within a ligand or the loss of H2 or HX, may need less.", "breaks": [{"parts": [{"species": "MoBr", "name": "molybdenum monobromide", "spins": {"MoBr": "sextet", "MoBr⁺": "quintet", "MoBr⁻": "septet"}, "in_ωB97M-V_eV": {"adiabatic ionisation energy": 7.95, "adiabatic electron affinity": 1.24}}, {"species": "Cp", "name": "cyclopentadienyl radical", "spins": {"Cp": "doublet", "Cp⁺": "triplet", "Cp⁻": "singlet"}, "in_ωB97M-V_eV": {"adiabatic ionisation energy": 8.32, "adiabatic electron affinity": 1.78}}], "thresholds": [{"bond dissociation energy at 0 K": "MoCpBr → MoBr + Cp", "eV": {"ωB97M-V": 3.78, "PBE0-D3(BJ)": 3.68, "r²SCAN-D4": 3.55, "B2GP-PLYP-D3(BJ)": 4.08, "CCSD(T)": 3.99}, "agreement": "They agree on its sign, and span 0.53 eV (14% of ωB97M-V's).", "of_which_eV": {"zero-point": -0.15, "spin–orbit": 0.01}}, {"dissociative ionisation": "e⁻ + MoCpBr → MoBr⁺ + Cp + 2 e⁻", "eV": {"ωB97M-V": 11.73, "PBE0-D3(BJ)": 11.77, "r²SCAN-D4": 11.79, "B2GP-PLYP-D3(BJ)": 12.06, "CCSD(T)": 12.09}, "agreement": "They agree on its sign, and span 0.36 eV (3% of ωB97M-V's).", "of_which_eV": {"zero-point": -0.14, "spin–orbit": -0.1}, "dissociation_energy_of_MoCpBr⁺_into_these_in_ωB97M-V_eV": 5.13}, {"dissociative ionisation": "e⁻ + MoCpBr → MoBr + Cp⁺ + 2 e⁻", "eV": {"ωB97M-V": 12.1, "PBE0-D3(BJ)": 11.93, "r²SCAN-D4": 11.75, "B2GP-PLYP-D3(BJ)": 12.26, "CCSD(T)": 12.39}, "agreement": "They agree on its sign, and span 0.64 eV (5% of ωB97M-V's).", "of_which_eV": {"zero-point": -0.07, "spin–orbit": 0.01}, "dissociation_energy_of_MoCpBr⁺_into_these_in_ωB97M-V_eV": 5.49}, {"dissociative attachment": "e⁻ + MoCpBr → MoBr⁻ + Cp", "eV": {"ωB97M-V": 2.54, "PBE0-D3(BJ)": 2.42, "r²SCAN-D4": 2.25, "B2GP-PLYP-D3(BJ)": 2.88, "CCSD(T)": 2.63}, "agreement": "They agree on its sign, and span 0.63 eV (25% of ωB97M-V's).", "of_which_eV": {"zero-point": -0.15, "spin–orbit": 0.01}, "dissociation_energy_of_MoCpBr⁻_into_these_in_ωB97M-V_eV": 3.54}, {"dissociative attachment": "e⁻ + MoCpBr → MoBr + Cp⁻", "eV": {"ωB97M-V": 2.0, "PBE0-D3(BJ)": 1.95, "r²SCAN-D4": 1.86, "B2GP-PLYP-D3(BJ)": 2.24, "CCSD(T)": 2.18}, "agreement": "They agree on its sign, and span 0.38 eV (19% of ωB97M-V's).", "of_which_eV": {"zero-point": -0.14, "spin–orbit": 0.01}, "dissociation_energy_of_MoCpBr⁻_into_these_in_ωB97M-V_eV": 3.0}, {"ion pair": "e⁻ + MoCpBr → MoBr⁺ + Cp⁻ + e⁻", "eV": {"ωB97M-V": 9.95, "PBE0-D3(BJ)": 10.03, "r²SCAN-D4": 10.1, "B2GP-PLYP-D3(BJ)": 10.23, "CCSD(T)": 10.28}, "agreement": "They agree on its sign, and span 0.33 eV (3% of ωB97M-V's).", "of_which_eV": {"zero-point": -0.14, "spin–orbit": -0.1}}]}, {"parts": [{"species": "MoCp", "name": "(cyclopentadienyl)molybdenum", "spins": {"MoCp": "sextet", "MoCp⁺": "triplet", "MoCp⁻": "septet"}, "in_ωB97M-V_eV": {"adiabatic ionisation energy": 5.75, "adiabatic electron affinity": 0.94}}, {"species": "Br", "name": "bromine atom", "spins": {"Br": "doublet", "Br⁺": "triplet", "Br⁻": "singlet"}, "in_ωB97M-V_eV": {"adiabatic ionisation energy": 11.71, "adiabatic electron affinity": 3.23}}], "thresholds": [{"bond dissociation energy at 0 K": "MoCpBr → MoCp + Br", "eV": {"ωB97M-V": 4.61, "PBE0-D3(BJ)": 4.68, "r²SCAN-D4": 4.67, "B2GP-PLYP-D3(BJ)": 4.91, "CCSD(T)": 4.79}, "agreement": "They agree on its sign, and span 0.30 eV (7% of ωB97M-V's).", "of_which_eV": {"zero-point": -0.05, "spin–orbit": -0.16}}, {"dissociative ionisation": "e⁻ + MoCpBr → MoCp⁺ + Br + 2 e⁻", "eV": {"ωB97M-V": 10.36, "PBE0-D3(BJ)": 10.47, "r²SCAN-D4": 10.6, "B2GP-PLYP-D3(BJ)": 10.54, "CCSD(T)": 10.56}, "agreement": "They agree on its sign, and span 0.24 eV (2% of ωB97M-V's).", "of_which_eV": {"zero-point": -0.02, "spin–orbit": -0.16}, "dissociation_energy_of_MoCpBr⁺_into_these_in_ωB97M-V_eV": 3.76}, {"dissociative ionisation": "e⁻ + MoCpBr → MoCp + Br⁺ + 2 e⁻", "eV": {"ωB97M-V": 16.32, "PBE0-D3(BJ)": 16.43, "r²SCAN-D4": 16.49, "B2GP-PLYP-D3(BJ)": 16.59, "CCSD(T)": 16.47}, "agreement": "They agree on its sign, and span 0.27 eV (2% of ωB97M-V's).", "of_which_eV": {"zero-point": -0.05, "spin–orbit": -0.21}, "dissociation_energy_of_MoCpBr⁺_into_these_in_ωB97M-V_eV": 9.72}, {"dissociative attachment": "e⁻ + MoCpBr → MoCp⁻ + Br", "eV": {"ωB97M-V": 3.67, "PBE0-D3(BJ)": 3.71, "r²SCAN-D4": 3.61, "B2GP-PLYP-D3(BJ)": 3.97, "CCSD(T)": 3.67}, "agreement": "They agree on its sign, and span 0.36 eV (10% of ωB97M-V's).", "of_which_eV": {"zero-point": -0.07, "spin–orbit": -0.14}, "dissociation_energy_of_MoCpBr⁻_into_these_in_ωB97M-V_eV": 4.67}, {"dissociative attachment": "e⁻ + MoCpBr → MoCp + Br⁻", "eV": {"ωB97M-V": 1.38, "PBE0-D3(BJ)": 1.42, "r²SCAN-D4": 1.35, "B2GP-PLYP-D3(BJ)": 1.68, "CCSD(T)": 1.53}, "agreement": "They agree on its sign, and span 0.33 eV (24% of ωB97M-V's).", "of_which_eV": {"zero-point": -0.05, "spin–orbit": -0.01}, "dissociation_energy_of_MoCpBr⁻_into_these_in_ωB97M-V_eV": 2.38}, {"ion pair": "e⁻ + MoCpBr → MoCp⁺ + Br⁻ + e⁻", "eV": {"ωB97M-V": 7.13, "PBE0-D3(BJ)": 7.21, "r²SCAN-D4": 7.28, "B2GP-PLYP-D3(BJ)": 7.31, "CCSD(T)": 7.3}, "agreement": "They agree on its sign, and span 0.18 eV (3% of ωB97M-V's).", "of_which_eV": {"zero-point": -0.02, "spin–orbit": 0.0}}]}], "notes": ["In ωB97M-V the lowest dissociative ionisation here is e⁻ + MoCpBr → MoCp⁺ + Br + 2 e⁻, at 10.36 eV. It's the lowest in the other methods too.", "In ωB97M-V the lowest dissociative attachment here is e⁻ + MoCpBr → MoCp + Br⁻, at 1.38 eV. It's the lowest in the other methods too."]}, "structures": [{"species": "MoCpBr", "spin": "triplet", "⟨S²⟩_in_ωB97M-V": 2.01, "spins_relaxed": ["singlet", "triplet", "quintet"], "electronic_energies_of_other_low_spins_over_this_one_eV": {"singlet": {"ωB97M-V": 0.23, "PBE0-D3(BJ)": 0.25, "r²SCAN-D4": 0.26, "B2GP-PLYP-D3(BJ)": 0.25, "note": "This is a mixture of spins (⟨S²⟩ is 1.00 in ωB97M-V), so the pure singlet's gap may differ much. It's probably about twice as large."}}, "starts_relaxed": {"by the learned potential": 58, "by DFT": 3}, "in_ωB97X-D3(BJ)": {"parts": [{"part": "Mo", "count": 1, "Hirshfeld_charge_e": 0.42, "Hirshfeld_spin": 1.75}, {"part": "Cp", "count": 1, "distances_Å": {"Mo–C": [2.156, 2.168, 2.234, 2.254, 2.297]}, "Hirshfeld_charge_e": -0.15, "Hirshfeld_spin": 0.21}, {"part": "Br", "count": 1, "distances_Å": {"Mo–Br": 2.437}, "Hirshfeld_charge_e": -0.27, "Hirshfeld_spin": 0.04}], "angles_degrees": {"Br–Mo–Cp": [174]}, "zero_point_energy_eV": 2.301, "atoms_Å": "Mo 0.000 0.000 0.000; C 1.011 -1.595 -1.308; C 1.760 -0.399 -1.350; C 0.918 0.645 -1.855; C -0.377 0.062 -2.122; C -0.300 -1.329 -1.770; H 1.357 -2.538 -0.910; H 2.784 -0.286 -1.025; H 1.219 1.661 -2.059; H -1.221 0.559 -2.575; H -1.102 -2.048 -1.838; Br -0.890 0.882 2.090"}}, {"species": "MoCpBr⁺", "spin": "quartet", "⟨S²⟩_in_ωB97M-V": 3.78, "spins_relaxed": ["doublet", "quartet"], "electronic_energies_of_other_low_spins_over_this_one_eV": {"doublet": {"ωB97M-V": 0.54, "PBE0-D3(BJ)": 0.59, "r²SCAN-D4": 0.55, "B2GP-PLYP-D3(BJ)": 0.57, "note": "This is a mixture of spins (⟨S²⟩ is 1.58 in ωB97M-V), so the pure doublet's gap may differ much."}}, "starts_relaxed": {"by the learned potential": 36, "by DFT": 4}, "in_ωB97X-D3(BJ)": {"parts": [{"part": "Mo", "count": 1, "Hirshfeld_charge_e": 0.72, "Hirshfeld_spin": 2.74}, {"part": "Cp", "count": 1, "distances_Å": {"Mo–C": [2.285, 2.286, 2.286, 2.288, 2.288]}, "Hirshfeld_charge_e": 0.35, "Hirshfeld_spin": 0.21}, {"part": "Br", "count": 1, "distances_Å": {"Mo–Br": 2.357}, "Hirshfeld_charge_e": -0.07, "Hirshfeld_spin": 0.04}], "angles_degrees": {"Br–Mo–Cp": [179]}, "zero_point_energy_eV": 2.354, "atoms_Å": "Mo 0.000 0.000 0.000; C 1.001 -1.604 -1.288; C 1.788 -0.424 -1.363; C 1.000 0.592 -1.968; C -0.274 0.038 -2.268; C -0.274 -1.319 -1.847; H 1.309 -2.547 -0.857; H 2.800 -0.310 -0.999; H 1.307 1.613 -2.146; H -1.107 0.566 -2.712; H -1.106 -2.006 -1.916; Br -0.809 0.674 2.109"}}, {"species": "MoCpBr⁻", "spin": "doublet", "⟨S²⟩_in_ωB97M-V": 0.76, "spins_relaxed": ["doublet", "quartet", "sextet"], "electronic_energies_of_other_low_spins_over_this_one_eV": {"sextet": {"ωB97M-V": 0.27, "PBE0-D3(BJ)": 0.07, "r²SCAN-D4": -0.01, "B2GP-PLYP-D3(BJ)": 0.48}}, "starts_relaxed": {"by the learned potential": 54, "by DFT": 6}, "in_ωB97X-D3(BJ)": {"parts": [{"part": "Mo", "count": 1, "Hirshfeld_charge_e": 0.07, "Hirshfeld_spin": 0.85}, {"part": "Cp", "count": 1, "distances_Å": {"Mo–C": [2.165, 2.172, 2.246, 2.26, 2.305]}, "Hirshfeld_charge_e": -0.63, "Hirshfeld_spin": 0.14}, {"part": "Br", "count": 1, "distances_Å": {"Mo–Br": 2.492}, "Hirshfeld_charge_e": -0.43, "Hirshfeld_spin": 0.0}], "angles_degrees": {"Br–Mo–Cp": [176]}, "zero_point_energy_eV": 2.262, "atoms_Å": "Mo 0.000 0.000 0.000; C -0.368 -0.824 -2.121; C 0.394 -1.742 -1.361; C 1.609 -1.090 -0.953; C 1.568 0.259 -1.481; C 0.334 0.399 -2.199; H -1.359 -1.003 -2.514; H 0.108 -2.760 -1.139; H 2.446 -1.561 -0.459; H 2.365 0.988 -1.444; H -0.012 1.289 -2.705; Br -0.795 0.813 2.218"}}], "notes_on_the_results": {"doubts": ["ωB97M-V is 0.36 eV from CCSD(T) for e⁻ + MoCpBr → MoBr⁺ + Cp + 2 e⁻, so the main value is unsure.", "CCSD(T) is unsure, since its triples move it by 0.67 eV for e⁻ + MoCpBr → MoBr + Cp⁺ + 2 e⁻."]}, "run_times": ["search over shapes, conformers and spins, with the learned potential OrbMol-v2, 2 runs (11 to 12 atoms): 68 to 73 s each on 4 vCPUs (AMD EPYC).", "ωB97X-D3(BJ) relaxations of a neutral species, with its vibrations, and its single points in four functionals and with spin–orbit coupling, and its ions at that structure, its Hartree–Fock orbitals and its dipole in small fields, in PySCF, 2 runs (11 to 12 atoms): 1,781 to 2,946 s each on 8 vCPUs (AMD EPYC).", "CCSD(T) in a quadruple-zeta basis, in PySCF, 12 runs (11 to 12 atoms): 1,171 to 7,486 s each on 16 vCPUs (AMD EPYC, Intel Xeon).", "search over the ions' shapes, conformers and spins, with the learned potential OrbMol-v2, 3 runs (10 to 12 atoms): 28 to 81 s each on 4 vCPUs (AMD EPYC, Intel Xeon).", "ωB97X-D3(BJ) relaxations of a cation, with its vibrations, and its single points in four functionals and with spin–orbit coupling, in PySCF, 2 runs (11 to 12 atoms): 1,416 to 2,322 s each on 8 vCPUs (AMD EPYC).", "ωB97X-D3(BJ) relaxations of an anion, with its vibrations, and its single points in four functionals and with spin–orbit coupling, in PySCF, 2 runs (11 to 12 atoms): 2,725 to 3,460 s each on 8 vCPUs (AMD EPYC).", "ωB97X-D3(BJ) relaxations of a neutral species, with its vibrations, and its single points in four functionals and with spin–orbit coupling, and its ions at that structure, its Hartree–Fock orbitals and its dipole in small fields, in PySCF, 3 runs (1 to 10 atoms): 18 to 519 s each on 4 vCPUs (AMD EPYC).", "CCSD(T) in a quadruple-zeta basis, in PySCF, 6 runs (2 to 10 atoms): 93 to 487 s each on 8 vCPUs (AMD EPYC, Intel Xeon).", "ωB97X-D3(BJ) relaxations of a cation, with its vibrations, and its single points in four functionals and with spin–orbit coupling, in PySCF, 3 runs (1 to 10 atoms): 17 to 537 s each on 4 vCPUs (AMD EPYC).", "ωB97X-D3(BJ) relaxations of an anion, with its vibrations, and its single points in four functionals and with spin–orbit coupling, in PySCF, 3 runs (1 to 10 atoms): 22 to 441 s each on 4 vCPUs (AMD EPYC).", "CCSD(T) in a quadruple-zeta basis, in PySCF, 3 runs (1 atoms): 13 to 16 s each on 4 vCPUs (AMD EPYC)."]}